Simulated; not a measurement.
{"formula": "ScNi4Sn", "space_group": "F-43m", "property": "surface energy and work function", "of": {"face": "(1 0 0)", "termination": "half a plane of Sc, with 2 Ni at 0.85 Å beneath it as cut"}, "method": {"name": "r²SCAN on a slab", "program": "dft", "known_error": "In our r²SCAN tests, work functions were 0.2 eV too low on average and up to 0.7 (37 faces of 16 crystals), and five elements' mean surface energies within 21% of measurement; compounds' are untested."}, "notes": ["The slab has no spin, so any moment that Ni would take up at the face is left out.", "The surface stress is rough: in our test on one face of a metal, it went from 0.8 to 1.9 N/m with the mesh and the thickness.", "The cut leaves half of one plane on each side, and a face that ends in a whole plane can have very different values.", "The cut breaks 25.7 Sc–Ni (2.83 Å), 17.1 Ni–Ni (2.42 Å), 17.1 Ni–Sn (2.83 Å) and 8.6 Sc–Sn (2.96 Å) bonds per nm², for the two new faces together.", "The slab is bare and stoichiometric. A learned potential (PET-OMat) chose its cut and starting positions, from which r²SCAN relaxed it. A reconstruction may have been missed, and no other thickness was tried.", "The values leave out spin–orbit coupling."], "values": {"surface_energy_J_per_m2": 1.76, "work_function_eV": 3.68, "tensile_surface_stress_averaged_over_directions_N_per_m": 1.5, "outer_atoms_move_out_from_slab_middle_A": {"Sc": -0.36}}, "structure": {"cell": {"a": 6.837}, "sites": [["Sc", "4a", 0, 0, 0], ["Ni", "16e", 0.6249, 0.6249, 0.6249], ["Sn", "4c", 0.25, 0.25, 0.25]], "relaxed_in": "r²SCAN", "starting_structure": "a measured one from the Crystallography Open Database", "slab": {"atoms": 60, "thickness_A": 17.1, "surface_cell": {"a": 6.84, "b": 6.84, "gamma": 90.0}}}, "ground_state": {"method": "r²SCAN", "program": "dft", "energy_above_hull_meV_per_atom": 0, "magnetic_order": "none"}, "notes_on_the_results": {"notes": ["Another cut of this face gives 1.91 J/m², as the mean of its two sides."]}, "run_times": {"this_property": ["The learned potential PET-OMat, first guess at the structure, which DFT may not use (6 atoms): 9 s on 4 vCPUs (AMD EPYC).", "The learned potential PET-OMat, screening and relaxations of candidate slabs, 3 runs (at most 112 atoms): from 44 s (1 face) to 3.9 min (7 faces) on 16 vCPUs (AMD EPYC), summing to 5.4 min.", "r²SCAN relaxation in a fixed cell, 6 runs (cell with vacuum): from 36 s (24 atoms, 64 k-points, 4 steps) to 3.2 min (48 atoms, 40 k-points, 5 steps) on 16 vCPUs, summing to 8.8 min.", "r²SCAN single point, 8 runs: from 20 s (24 atoms, 144 k-points, cell with vacuum) to 3.2 min (48 atoms, 84 k-points, cell with vacuum) on 16 vCPUs, summing to 14 min.", "r²SCAN single point, 3 runs (6 atoms): from 90 s (2,448 k-points) to 2.0 min (2,592 k-points) on 4 vCPUs (Intel Xeon), summing to 5.1 min.", "Together these used 7.9 vCPU-hours.", "These runs were for 6 cuts of its faces together."]}}